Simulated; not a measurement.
{"formula": "BaNi2In5", "space_group": "Immm", "property": "electric field gradients and quadrupole couplings", "method": {"name": "r²SCAN", "program": "our DFT code", "known_error": "In our tests on 74 crystals, 83 quadrupole couplings of various elements lay typically 10% from the measured ones, and within 25% four times in five, though small ones can be far off."}, "notes": ["The gradients are for atoms at rest. Vzz is the tensor's principal value of largest size. A coupling is the size of eQVzz/h, for the isotope's tabulated quadrupole moment Q (Stone, IAEA, INDC(NDS)-0833, 2021). A site's number counts its element's sites in the structure's order.", "Spin–orbit coupling is left out, which can move the gradients at and beside In. In our tests it moved some heavy elements' by next to nothing, and Bi's in Bi₂Se₃ by over half.", "The gradient at Ni is less sure than the known error says. In our repeats of gradients over 0.3 × 10²¹ V/m² that passed our other checks, our DFT code's and VASP's sizes differed by over a quarter at 17 of 48 sites of Ni and 12 of 44 of Ir, against 4% of all others."], "caution": "Some of these results are doubtful; see the notes after them.", "structure": {"cell": {"a": 4.414, "b": 7.619, "c": 10.897}, "sites": [["Ba", "2a", 0, 0, 0], ["Ni", "4j", 0.5, 0, 0.2715], ["In", "2d", 0.5, 0, 0.5], ["In", "8l", 0, 0.196, 0.3381]], "relaxed_in": "r²SCAN", "starting_structure": "a calculated one from the Alexandria database"}, "values": {"sites": {"Ba": {"Vzz_1e21_V_per_m2": 6.18, "asymmetry": 0.03, "isotope": "137Ba", "quadrupole_coupling_size_MHz": 35.3, "highest_NQR_line_MHz": 17.6}, "Ni": {"Vzz_1e21_V_per_m2": -0.51, "asymmetry": 0.7, "isotope": "61Ni", "quadrupole_coupling_size_MHz": 1.99, "highest_NQR_line_MHz": 1.07}, "In1": {"Vzz_1e21_V_per_m2": -22.5, "asymmetry": 0.08, "Vzz_axis": "along c (towards a neighbouring Ni)", "isotope": "115In", "quadrupole_coupling_size_MHz": 421, "highest_NQR_line_MHz": 70.1}, "In2": {"Vzz_1e21_V_per_m2": 9.6, "asymmetry": 0.89, "Vzz_axis": "along c", "isotope": "115In", "quadrupole_coupling_size_MHz": 179, "highest_NQR_line_MHz": 27.9}}}, "ground_state": {"method": "r²SCAN", "program": "our DFT code", "energy_above_hull_meV_per_atom": 28, "magnetic_order": "none"}, "notes_on_the_results": {"notes": ["By Löwdin's projections, In1's p orbital along the axis of Vzz holds 0.82 electrons, and the two across it 0.60 each on average; In2's p orbital along the axis of Vzz holds 0.65 electrons, and the two across it 0.75 each on average. These counts move charge from anions to cations, so they compare only between sites with like neighbours, and to about 0.03 electron. In our tests such counts followed large changes of a gradient, but not always those of about 10%.", "At Ba and Ni, a coarser mesh of k-points may change the gradient by up to a quarter, or by 0.04 × 10²¹ V/m² where it is small.", "Where the asymmetry is near 1, Vzz's sign and axis say little."]}, "run_times": {"this_property": ["Our DFT code, r²SCAN single point with electric field gradients, 2 runs (8 atoms): 14 s (1,080 k-points) and 27 s (2,304 k-points) on 16 vCPUs (AMD EPYC).", "Our DFT code, r²SCAN single point (8 atoms, 540 k-points): 39 s on 4 vCPUs (AMD EPYC).", "Together these used 14 vCPU-minutes."]}}